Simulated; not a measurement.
{"step": "Ru(acac)2(CO)2* → Ru(CH3C(O)CHC(CH2)O)(acac)(CO)2* + H*", "covered_by": "CH3*, 8 in the cell, or 5.0 a nm²", "abbreviations": {"acac": "acetylacetonate, C5H7O2"}, "face": "Ru(0001)", "about": "Part of a network of reactions for the thermal atomic layer deposition of Ru on itself. The slab was cut from the crystal at rev-vdW-DF2's lattice (a = 2.711, c = 4.276 Å), and is 6.4 Å thick, with its lowest 50% of atoms held. In rev-vdW-DF2's tests of this slab with Cl, CO and an adatom, a finer k-mesh than the energies' moved an energy of adsorption by up to 0.01 eV (0.5%), a wider cell (where the site was the same) by 0.01 eV (0.6%), and more held layers by 0.07 eV (3.3%), where the percentages are of those energies' mean size.", "method": "Plane-wave PAW DFT in our DFT code. rev-vdW-DF2 made the structures and vibrations, from starts that learned potentials proposed, and r²SCAN+rVV10, optB88-vdW and RPBE are single points on those structures. optB88-vdW is close kin to rev-vdW-DF2, so their agreement shows little. RPBE has no dispersion, so it binds large fragments too weakly, to the slab and to each other. A star marks what is adsorbed. Energies are electronic, with no zero-point energy unless they say so. PET-MAD ran with D3 dispersion. The slab is Ru100, with its lowest 50 atoms held, in a cell of 1.59 nm² by 27.5 Å, with a dipole correction. Its k-mesh is 2×2 shifted for structures and 3×3 shifted for energies, which are extrapolated from a Gaussian smearing of 0.2 eV. Each energy had a search for lower electronic states. rev-vdW-DF2's also tested for a magnet, and the other methods have spin only where it found one. In a bond or a structure the slab's atoms are marked (s) and the layer's (l), and z is from the slab's highest atom under the layer alone. Atoms count as bonded within 1.22 times the sum of their covalent radii plus 0.1 Å, and hollows of different stacking aren't told apart. Wavenumbers are with the slab held still, so by the reduced mass the stretch of a bond to one of its atoms is too low, by up to about half where that atom is much the lighter. The layer is held still too, so the stretch of a heavy atom's bond to one of its light atoms can be several times too low. The layer's copies are spectators, and whatever the equation names is added to them. Every structure has that same count, which stay whole on the slab but are arranged anew, and its energy is taken against the layer alone, as its own search arranged it, which needn't be the lowest way. What is added can squeeze the spectators into the rest of a small cell, which can cost more than on a wide face at this coverage. Only a metal atom that is added, bare or in a complex, may bond to spectators, and not if one of its ligands is their like. Any other bond to one counts as another species, and so as another step. Whether such a layer would form, or last at a process's temperature, isn't tested here. Each reactant and product is at its lowest found, in a cell of its own with the whole layer. But Ru(acac)2(CO)2* was sought by landing the free molecule, so a lower form may lie behind a barrier. A path may pass through such a form, and the values still count from the given one.", "the_layer_alone_in_rev-vdW-DF2": {"copies_by_their_bonds": {"C to 3 Ru": 8}}, "search": "The learned potential PET-MAD began 18 scans and 40 guesses with the bonds half made, tried tops in 64 further arrangements of the spectators, and refined the lowest. DFT tried 3 of its lowest paths, and a lower one may exist. Moves between sites, of the spectators too, are taken to be faster than the step.", "known_errors": ["Against 15 barriers of small molecules on Ru, Rh, Ir and NiAl, derived from measurements (three are those of functionals that match molecular beams, one of them RPBE), the mean absolute error was 0.41 eV (46% of the mean size) in rev-vdW-DF2, 0.50 (55%) in r²SCAN+rVV10, 0.35 (39%) in optB88-vdW and 0.16 (18%) in RPBE. On average rev-vdW-DF2 put the 7 from the gas 0.56 eV (77%) too low, the 5 splittings on the surface 0.29 eV (31%) too low and the 3 recombinations 0.28 eV (22%) too high. In rev-vdW-DF2, 29 differences between them of over 0.2 eV (0.87 on average) were 58% off, and 86% had the right sign. So rev-vdW-DF2 missed our pass mark (0.2 eV and 25%, with differences under 50% off and 85% right in sign). RPBE met it. Trends between faces are barely tested. No measured case had a halogen, a precursor or a large ligand, or was on Mo or a silicide.", "In all 26 whole reactions that were checked against tabulated enthalpies (of metal halides, carbonyls and RuO₄), all four methods put the way from the gaseous precursor to the film too far uphill, by a mean 1.6 to 1.9 eV a molecule (47% to 57% of the mean size). Their spread doesn't show this error, and how it's shared among the steps is unknown.", "That check is of clean faces. Among spectators only two values were checked, water's binding among O on Ru and CO's barrier to burning among O on Rh (with 0.44 of a layer, against the measured 0.5), and the mean absolute error was 0.18 eV (20% of the mean size) in rev-vdW-DF2, 0.33 (37%) in r²SCAN+rVV10, 0.18 (21%) in optB88-vdW and 0.27 (30%) in RPBE. These are too few for a pass.", "A lower arrangement may exist. A fragment that is no step's reactant has seldom had such a start.", "Of 161 random states and tops on covered faces, a search twice as long from another seed found one lower by over 0.1 eV for 29 (18%), by 1.12 eV at most, and only a higher one for 25. It found one for 1 of the 2 that had none.", "In 14 random cases with no spin in the narrower cells, VASP's r²SCAN+rVV10 gave the saddles' heights over their two ends within 0.008 eV of this program's on average (1.0% of their mean size), and 0.04 eV at worst."], "outcome": "The top is a saddle that was converged on DFT's forces, with a negative curvature along its mode. DFT relaxations from its two sides gave the structures before and after it. Those could stop at 0.05 eV/Å, so either may be a shelf and no true minimum.", "top_above_the_reactants_eV": {"covered": {"rev-vdW-DF2": 0.18, "r²SCAN+rVV10": 0.03, "optB88-vdW": 0.3, "RPBE": 0.3, "range": "0.27 eV, 133% of their mean size (0.27 eV without RPBE)"}, "clean": {"rev-vdW-DF2": 0.04, "r²SCAN+rVV10": 0.05, "optB88-vdW": 0.07, "RPBE": 0.06}}, "top_above_the_free_molecule_eV": {"covered": {"rev-vdW-DF2": -1.36, "r²SCAN+rVV10": -2.01, "optB88-vdW": -1.63, "RPBE": 2.6, "range": "4.61 eV, 243% of their mean size (0.65 eV without RPBE)", "signs": "differ, but only by RPBE's"}, "clean": {"rev-vdW-DF2": -2.84, "r²SCAN+rVV10": -3.65, "optB88-vdW": -2.69, "RPBE": 0.58}}, "rise_of_the_top_from_the_clean_face_eV": {"rev-vdW-DF2": 1.48, "r²SCAN+rVV10": 1.63, "optB88-vdW": 1.07, "RPBE": 2.02, "range": "0.95 eV, 61% of their mean size (0.56 eV without RPBE)", "signs": "agree"}, "rates": {"about": "By transition-state theory, at kT/h over the highest in free energy of the top and the two sides, with no tunnelling, diffusion or count of equivalent paths. Where two fragments meet, a constant is per site, and is to be multiplied by both coverages. The adsorbate's atoms vibrate harmonically on a rigid slab, with imaginary modes and those under 50 cm⁻¹ raised to that, which understates the entropy of what is loosely bound. They leave out the layer's own vibrations and the entropy of its arrangements. The products apart have no energy here, so no rise to them is counted.", "°C": [200, 300, 400], "forward": {"rev-vdW-DF2_zero_point_change_to_the_top_eV": -0.13, "rev-vdW-DF2_prefactor_over_the_top_at_300_°C_per_s": "3.9e+12", "log10_rate_constant_per_s": {"rev-vdW-DF2": [12.1, 12.2, 12.3], "r²SCAN+rVV10": [13.0, 13.1, 13.1], "optB88-vdW": [10.7, 11.1, 11.3], "RPBE": [10.7, 11.1, 11.3], "range": [2.3, 2.0, 1.8], "range_without_RPBE": [2.3, 2.0, 1.8]}}, "from_the_gas": {"about": "Of an ideal gas that is trapped at every collision, and then either leaves or takes this step, on 15 sites a nm². It assumes a free way to where the path begins, which may be a ready hole in the layer, so the real chance may be orders of magnitude lower.", "collisions_per_site_and_s_at_10_Pa": [4300.0, 3900.0, 3600.0], "log10_chance_per_collision_if_the_way_in_is_free": {"rev-vdW-DF2": [0.0, 0.0, 0.0], "r²SCAN+rVV10": [0.0, 0.0, 0.0], "optB88-vdW": [0.0, 0.0, 0.0], "RPBE": [-35.7, -31.1, -27.8], "range": [35.7, 31.1, 27.8], "range_without_RPBE": [0.0, 0.0, 0.0]}}}, "in_rev-vdW-DF2": {"apart": {"Ru(acac)2(CO)2*": "Ru to 1 Ru; C to 1 Ru (×4); O to 1 Ru (×2)"}, "along_the_path": {"before": {"eV_against_the_top_on_the_structures_mesh": -0.06, "parting_C11–H13_Å": 1.18, "bonded": "Ru to 1 Ru; C to 1 Ru (×5); O to 1 Ru (×3); H to 1 Ru"}, "top": {"eV_against_the_top_on_the_structures_mesh": 0.0, "parting_C11–H13_Å": 1.42, "bonded": "Ru to 1 Ru; C to 1 Ru (×5); O to 1 Ru (×3); H to 1 Ru"}, "after": {"eV_against_the_top_on_the_structures_mesh": -0.52, "parting_C11–H13_Å": 2.26, "bonded": "Ru to 1 Ru; O to 1 Ru (×3); C to 1 Ru (×3); H to 3 Ru"}}, "at_the_top": {"bonds_to_the_slab_Å": {"Ru1–Ru(s)": [2.95], "C6–Ru(s)": [2.48], "O7–Ru(s)": [2.1], "C8–Ru(s)": [2.2], "C10–Ru(s)": [2.42], "C11–Ru(s)": [2.31], "H13–Ru(s)": [1.71], "O15–Ru(s)": [2.11], "C32–Ru(s)": [1.9], "O33–Ru(s)": [2.34]}, "own_bonds_Å": {"C2–C6": 1.5, "Ru1–O7": 2.12, "C6–O7": 1.36, "C6–C8": 1.42, "C8–C10": 1.45, "C10–C11": 1.46, "Ru1–O15": 2.16, "C10–O15": 1.36, "C16–C20": 1.51, "Ru1–O21": 2.08, "C20–O21": 1.28, "C20–C22": 1.4, "C22–C24": 1.4, "C24–C25": 1.51, "Ru1–O29": 2.06, "C24–O29": 1.28, "Ru1–C30": 1.82, "C30–O31": 1.16, "Ru1–C32": 2.14, "C32–O33": 1.23}, "bader_charge_e": -1.18, "bader_charges_e": {"Ru1": 1.23, "C2": 0.01, "C6": 0.51, "O7": -1.05, "C8": -0.09, "C10": 0.51, "C11": -0.1, "O15": -1.08, "C16": 0.02, "C20": 0.75, "O21": -1.09, "C22": -0.06, "C24": 0.75, "C25": 0.02, "O29": -1.07, "C30": 0.92, "O31": -1.13, "C32": 0.55, "O33": -1.12}, "work_function_eV": {"the_layer_alone": 3.79, "with_it": 3.64}, "wavenumbers_cm-1": "746i 18 44 57 71 73 79 89 105 107 114 134 154 161 161 198 207 228 244 247 258 268 275 293 297 303 310 328 346 383 408 418 428 432 444 460 508 534 538 548 562 577 593 602 629 648 672 676 768 783 854 872 891 926 934 966 994 1001 1010 1013 1016 1065 1087 1120 1188 1226 1257 1266 1278 1331 1342 1345 1373 1396 1398 1415 1420 1429 1435 1449 1461 1513 1520 1546 1749 1944 2628 2943 2944 2951 2976 3005 3012 3049 3050 3052 3060 3069 3107", "to_the_nearest_spectators_Å": ["H5–H(l) 2.09", "H9–H(l) 2.17", "H12–H(l) 2.21"], "structure_Å": "Ru1 0.00 0.00 2.90; C2 4.16 0.34 2.67; H3 4.93 -0.39 2.91; H4 3.89 0.92 3.57; H5 4.62 1.13 2.00; C6 2.92 -0.30 2.13; O7 1.86 0.54 2.05; C8 2.85 -1.72 2.17; H9 3.70 -2.21 2.65; C10 1.65 -2.53 2.07; C11 1.70 -3.94 2.41; H12 0.80 -4.29 2.92; H13 1.71 -4.99 1.45; H14 2.62 -4.24 2.93; O15 0.43 -1.92 2.03; C16 2.20 -1.84 6.20; H17 2.54 -0.94 6.73; H18 3.04 -2.18 5.57; H19 1.95 -2.62 6.93; C20 1.03 -1.49 5.31; O21 1.32 -0.67 4.37; C22 -0.23 -2.05 5.55; H23 -0.31 -2.75 6.38; C24 -1.40 -1.78 4.84; C25 -2.67 -2.50 5.22; H26 -2.77 -3.40 4.58; H27 -2.66 -2.83 6.26; H28 -3.54 -1.86 5.03; O29 -1.54 -0.96 3.86; C30 -0.27 1.60 3.73; O31 -0.41 2.61 4.30; C32 -1.73 0.61 1.80; O33 -2.88 0.75 2.22; Ru(s) -0.80 0.73 0.15; Ru(s) 3.23 -1.57 0.01; Ru(s) 1.85 0.78 -0.03; Ru(s) 1.86 -3.94 0.11; Ru(s) 0.46 -1.62 -0.06; Ru(s) -3.54 0.79 -0.02; H(l) 4.36 3.12 2.57; H(l) 5.11 -3.78 2.14; H(l) -1.21 -4.23 2.00"}}, "notes": ["In RPBE the reactant lies above the free molecule at this structure, so barriers and rates from that state mean little there."], "doubts": ["The barrier to getting through the layer from the gas has no estimate here, and may be what limits this step."], "run_times": ["a search for a fragment's layers with the learned potential PET-MAD (200 atoms): 6,570 s on 16 vCPUs (AMD EPYC).", "anneals by molecular dynamics, and relaxations with a learned potential, and not DFT (132 atoms): 77 s on one shared H100.", "relaxations with a learned potential, and not DFT (132 atoms): 1 s on one shared H100.", "rev-vdW-DF2 relaxation of a slab in our DFT code, 4 runs (132 atoms): 134 to 305 s each on 16 vCPUs (AMD EPYC, Intel Xeon).", "rev-vdW-DF2 single point on a slab in our DFT code, with a search for lower electronic states, 3 runs (132 atoms): 60 to 1,192 s each on 16 vCPUs (AMD EPYC).", "a search for a fragment's poses with the learned potential PET-MAD (133 atoms): 1,183 s on 16 vCPUs (AMD EPYC).", "a search for a step's saddles with the learned potential PET-MAD, 2 runs (133 to 165 atoms): 870 to 3,221 s each on 16 vCPUs (AMD EPYC).", "a search for a fragment's poses among spectators with the learned potential PET-MAD (165 atoms): 2,531 s on 16 vCPUs (AMD EPYC).", "rev-vdW-DF2 search for a saddle and its ends in our DFT code, with the learned potential PET-MAD choosing the steps (165 atoms): 2,640 s on 16 vCPUs (Intel Xeon).", "r²SCAN+rVV10 single point on a slab in our DFT code, with a search for lower electronic states, 2 runs (132 to 165 atoms): 427 to 536 s each on 16 vCPUs (AMD EPYC).", "optB88-vdW single point on a slab in our DFT code, with a search for lower electronic states, 2 runs (132 to 165 atoms): 161 to 164 s each on 16 vCPUs (AMD EPYC).", "RPBE single point on a slab in our DFT code, with a search for lower electronic states, 2 runs (132 to 165 atoms): 101 to 551 s each on 16 vCPUs (AMD EPYC, Intel Xeon).", "a run of our DFT code that needed more memory (165 atoms): 661 s on 16 vCPUs (AMD EPYC).", "rev-vdW-DF2 single point on a slab in our DFT code, with a search for lower electronic states (165 atoms): 512 s on 32 vCPUs (AMD EPYC).", "rev-vdW-DF2 force constants of an adsorbate by finite differences in our DFT code, 6 runs (165 atoms): 1,207 to 3,903 s each on 16 vCPUs (AMD EPYC, Intel Xeon)."]}